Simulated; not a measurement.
{"formula": "Na2Ca2NpO6", "space_group": "C2/m", "property": "magnetic ground state among collinear orders", "method": {"name": "r²SCAN+U (U = 1 eV on Np)", "program": "dft", "known_error": "Our tests don't give its error for the magnetic order of a compound of Np or Pu, and it can choose the wrong order, or give one to a crystal that really has none."}, "notes": ["The moments are spins alone, and a site's is that within a sphere whose radius is about 0.4 of its atom's shortest bond.", "A label such as O1 counts that element's sites, in the structure's order.", "The values with spin–orbit coupling rest on a further run, with no atom moved and the spins started along c. All the others leave it out. A small change in an actinide's spin doesn't show that the coupling matters little.", "The moments on neptunium are the spins alone, without the orbital moment, which opposes the spin and is usually as large or larger. The real moments on neptunium, and their order, may be quite different, or they may vanish.", "With spin–orbit coupling a gap in r²SCAN+U is usually too narrow, so it needn't be nearer the real one than the gap without."], "caution": "Some of these results are doubtful; see the notes after them.", "values": {"magnetic_order": "ferromagnetic", "kind_of_order_is_decided_in_this_method": false, "net_moment_μB_per_formula_unit": 1.0, "magnetisation_T": 0.071, "site_moments_μB": {"Np": 1.05, "O1": -0.05, "O2": -0.05}, "with_spin_orbit": {"sizes_of_spin_moments_μB": {"Np": 0.97}, "net_spin_moment_μB_per_formula_unit": 0.95}, "without_it_on_the_same_k_points": {"sizes_of_spin_moments_μB": {"Np": 1.05}, "net_spin_moment_μB_per_formula_unit": 1.0}, "list_of_orders": [{"order": "parallel spins", "energy_meV_per_magnetic_atom": 0}, {"order": "spins opposed in all of the Np–Np pairs at 5.81 Å and none at 5.85 Å", "energy_meV_per_magnetic_atom": 0.1}, {"order": "spins opposed in none of the Np–Np pairs at 5.81 Å and half at 5.85 Å", "energy_meV_per_magnetic_atom": 0.2}, {"order": "spins opposed in none of the Np–Np pairs at 5.81 Å and all at 5.85 Å", "energy_meV_per_magnetic_atom": 0.2}]}, "structure": {"cell": {"a": 5.977, "b": 10.051, "c": 5.807, "beta": 109.87}, "sites": [["Na", "4g", 0, 0.1707, 0], ["Ca", "4h", 0, 0.3374, 0.5], ["Np", "2c", 0, 0, 0.5], ["O", "4i", 0.2195, 0, 0.2961], ["O", "8j", 0.2101, 0.1554, 0.7034]], "relaxed_in": "r²SCAN+U (U = 1 eV on Np)", "starting_structure": "a calculated one from the Alexandria database"}, "ground_state": {"method": "r²SCAN+U", "program": "dft", "energy_above_hull_meV_per_atom": 57}, "notes_on_the_results": {"notes": ["By their coarse meshes of k-points, the list's energies can be several meV off.", "The lowest orders that were compared lie within 1 meV per magnetic atom of each other, so in this method the crystal would order only below about 10 K, if at all, unless other pairs of spins couple more strongly.", "The magnetic order is undecided, since the lowest states are too close to rank with confidence. One of them has opposed spins and no net moment, and the values are for another.", "This is the lowest state found from seven collinear starts. The list's distances and energies, per Np, are from rougher runs with fewer k-points, on the structure relaxed from parallel spins. With the full k-points, and relaxed only where that promised a gain, the best other state lies within 0.1 meV per Np of it. The list leaves out further states, from +0.3 up.", "The electrons with a U may settle in several states, and this is the lowest that a search found in this cell."]}}